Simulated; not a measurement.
{"formula": "TiTa2O6", "space_group": "P4_2/mnm", "property": "refractive index and optical absorption", "method": {"name": "r²SCAN+U by independent particles, moved to HSE06's gap, without excitons, local fields, phonons or spin–orbit coupling", "program": "dft", "known_error": "We have no test on magnets, and in our tests on 54 other crystals with direct gaps over 1.2 eV, it missed the refractive index measured below the gap by 3% on average."}, "notes": ["HSE06 can hold up moments and open a false gap in a compound that is really a metal, as many with one d electron or a mixed valence are.", "The onsets share the error of HSE06's gap. In our tests on seven magnetic oxides of Ti or V, HSE06's gap was 0.9 to 2.2 eV wider than the measured one.", "The remaining notes are on the crystal's structure and ground state.", "r²SCAN+U can choose the wrong magnetic order, or give one to a crystal that really has none.", "A U can give moments to a compound with one d electron that really has none, as it does the metal SrVO₃, and VO₂, whose ions really pair."], "caution": "Some of these results are doubtful; see the notes after them.", "values": {"refractive_index_at_long_wavelengths": 2.92, "electronic_permittivity": 8.52, "refractive_index_at_589_nm": 2.43, "refractive_index_at_589_nm_by_polarisation": {"across c": 2.23, "along c": 2.82}, "birefringence_at_long_wavelengths": 0.287, "birefringence_at_589_nm": 0.601, "abbe_number": null, "onset_of_direct_absorption_at_1_per_μm_eV": 0.94, "onset_above_band_gap_eV": 0.0, "onset_of_direct_absorption_at_10_per_μm_eV": 1.08, "direct_absorption_at_589_nm_per_μm": 26, "efficiency_of_an_ideal_solar_cell_0.5_μm_thick_by_direct_absorption_percent": 30.8}, "structure": {"cell": {"a": 4.814, "c": 9.145}, "sites": [["Ti", "2a", 0, 0, 0], ["Ta", "4e", 0, 0, 0.3292], ["O", "4f", 0.3139, 0.3139, 0], ["O", "8j", 0.2924, 0.2924, 0.3227]], "relaxed_in": "r²SCAN+U (U = 1.4 eV on Ti)", "starting_structure": "a calculated one from the Alexandria database"}, "ground_state": {"method": "r²SCAN+U", "program": "dft", "energy_above_hull_meV_per_atom": 18, "magnetic_order": "antiferromagnetic"}, "notes_on_the_results": {"notes": ["Every transition is moved up by 0.50 eV, which makes the least direct gap 0.94 eV, as in HSE06. That is also its band gap.", "The transition across r²SCAN+U's least direct gap is weak: its Kane energy 2|p|²/m is 0.13 eV, as a mean over polarisations (0.19 across c and 0.00 along c). No transition at that point up to 3.0 eV higher has a mean Kane energy of 1 eV.", "The polarisations' onsets lie close together: their spread, from where one reaches 1 per μm to where all do, is 0.05 eV.", "Up to 8 eV, the mean ε₂, smoothed, has peaks of 7.6 at 1.4 eV, 6.3 at 1.9 eV and 6.2 at 6.0 eV.", "Light of 589 nm lies above the direct gap, so the index there is the real part of a complex one, which we haven't tested and which can change fast with the wavelength. The mean index doesn't rise from 656 nm to 486, where it is 2.48 and 1.74, so it has no Abbe number.", "The mean indices, the absorption, its onsets and the efficiency are from n and k averaged over the three principal polarisations, whose permittivities are the eigenvalues of the complex tensor. The electronic permittivity is the mean of those eigenvalues in the static limit, and so needn't be the mean index squared. At 589 nm the three polarisations have indices of 2.22, 2.24 and 2.82, and coefficients 4πk/λ of 13, 12 and 53 per μm. Where the polarisations differ much, a real film or powder can be far from their mean, depending on its grains' size and orientation.", "Sunlight (AM1.5G) offers 51.5 mA/cm² above the band gap of 0.94 eV, of which a film 500 nm thick on a mirror, with no reflection at its front, absorbs 51.2. With only the radiative loss of a perfect absorber with that gap, a film's efficiency would be 30.8%. That is as uncertain as the absorption near the edge.", "The shift exceeds the gap that it corrects, so the strength of the absorption near the edge is uncertain. Where that absorption is strong, the index is uncertain too, even at long wavelengths. In a magnet one shift for all transitions is crude, and those within an ion's own shell, which colour many such crystals, are missing.", "The order of its spins splits polarisations that the given structure makes alike, so the spread of the onsets is unsure, and the birefringence may owe something to that order."]}, "run_times": {"this_property": ["HSE06 single point with band energies, 2 runs (36 atoms, 45 k-points, bands at 5 k-points, spin-polarised): 5.9 to 6.0 min each on 32 vCPUs (AMD EPYC).", "PBEsol+U single point, 2 runs (36 atoms, 12 k-points, spin-polarised): 57 to 76 s each on 4 vCPUs.", "PBEsol+U search for the lowest filling of the orbitals (36 atoms, 12 k-points, spin-polarised, light settings): 5.4 min on 4 vCPUs (AMD EPYC).", "r²SCAN+U single point with independent-particle optics, 2 runs (36 atoms, 96 k-points, spin-polarised): 95 s (1 k-point for the optics, 101 empty bands) and 49 min (157 empty bands) on 16 vCPUs (AMD EPYC).", "Together these used 20 vCPU-hours."]}}